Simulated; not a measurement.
{"formula": "Cs2MnICl6", "space_group": "I4/mmm", "property": "magnetic ground state among collinear orders", "method": {"name": "r²SCAN+U+rVV10 (U = 1.7 eV on Mn)", "program": "dft", "known_error": "On oxides and halides with a U in our tests, it told rightly whether a magnet has a net moment or is an antiferromagnet in 158 of 184, missed measured ordered moments by 0.3 μB on average, and gave an order to 10 of 11 that really have none. Its competing phases and elements may have used any of our builds. Put on one zero, their energies agreed within 0.13 meV per atom in nine of ten, but about one magnetic run in fifty ended in another state."}, "notes": ["The moments are spins alone, and a site's is that within a sphere whose radius is about 0.4 of its atom's shortest bond.", "A label such as Cl2 counts that element's sites, in the structure's order.", "The values with spin–orbit coupling rest on a further run, with no atom moved and the spins started along c. All the others leave it out.", "In our tests on five chlorides and bromides, the gap in r²SCAN with a U was up to 1.5 eV too narrow.", "With spin–orbit coupling a gap in r²SCAN+U+rVV10 is usually too narrow, so it needn't be nearer the real one than the gap without."], "caution": "Some of these results are doubtful; see the notes after them.", "values": {"magnetic_order": "antiferromagnetic", "kind_of_order_is_decided_in_this_method": true, "net_moment_μB_per_formula_unit": 0.0, "site_moments_μB": {"Mn": [3.84, -3.84], "I": [0.1, -0.1], "Cl2": [0.04, -0.04]}, "with_spin_orbit": {"sizes_of_spin_moments_μB": {"Mn": 3.84}}, "without_it_on_the_same_k_points": {"sizes_of_spin_moments_μB": {"Mn": 3.84}}, "list_of_orders": [{"order": "the ground state's order (spins opposed in all of the Mn–Mn pairs at 7.67 Å)", "energy_meV_per_magnetic_atom": -3.6}, {"order": "spins opposed in half of the Mn–Mn pairs at 7.67 Å", "energy_meV_per_magnetic_atom": 0.0}, {"order": "parallel spins", "energy_meV_per_magnetic_atom": 0}]}, "structure": {"cell": {"a": 7.959, "c": 10.431}, "sites": [["Cs", "4d", 0, 0.5, 0.25], ["Mn", "2a", 0, 0, 0], ["I", "2b", 0, 0, 0.5], ["Cl", "4e", 0, 0, 0.2573], ["Cl", "8h", 0.2038, 0.2038, 0]], "relaxed_in": "r²SCAN+U+rVV10 (U = 1.7 eV on Mn)", "starting_structure": "a calculated one from the Alexandria database"}, "ground_state": {"method": "r²SCAN+U+rVV10", "program": "dft", "energy_above_hull_meV_per_atom": 82}, "notes_on_the_results": {"notes": ["By their coarse meshes of k-points, the list's energies can be several meV off.", "Spins are opposed in all of the Mn–Mn pairs at 7.67 Å and in none at 7.96 Å. The spins form alternating (001) layers, 5.2 Å apart. With its spins parallel, the net moment is 4.00 μB per formula unit, which counts the spin outside the spheres too.", "This is the lowest state found from three collinear starts. The list's distances and energies, per Mn, are from rougher runs with fewer k-points, on the structure relaxed from parallel spins. With the full k-points, and relaxed only where that promised a gain, this state lies 3.6 meV per Mn below parallel spins. Relaxing this order promised next to no gain, so its structure is the one to which the parallel start relaxed.", "The electrons with a U may settle in several states, and this is the lowest that a search found in this cell."]}}